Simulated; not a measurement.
{"formula": "RbTbSe2", "space_group": "R-3m", "property": "the band gap in LAK, TASK, mTASK or HLE17, semilocal stand-ins for a hybrid", "method": {"name": "a meta-GGA made for gaps, starting from the crystal as relaxed in r²SCAN+rVV10", "program": "VASP 6.6.1", "settings": {"functional": "LAK"}, "run_in": "LAK", "in_general": "Each meta-GGA is self-consistent on the ground state's structure and magnetic order, without spin–orbit coupling. In our tests against measured gaps, mean errors for s–p semiconductors and wide-gap insulators were: TASK +0.1 and −0.5 eV, mTASK +0.4 and +0.5, LAK −0.2 and −2.4, HLE17 −0.3 and −1.7, and r²SCAN −0.6 and −2.5. All were low for oxides with empty d shells, and TASK averaged −0.7 in oxides and fluorides. VASP gives the levels, and our own scripts find the band edges. Any check in GPAW calls Libxc through a wrapper of our own for LAK and HLE17, and makes some of its PAW files afresh.", "caveats": ["Our PAW files hold the 4f electrons of Tb in the core, as those of a trivalent ion, so its 4f moments and levels are left out unless a method treats that shell by name."]}, "values": {"band_gap_in_LAK_in_eV": 2.45, "excess_of_the_least_direct_gap_over_the_band_gap_in_LAK_in_eV": 0.72}, "structure": {"cell": {"a": 4.207, "c": 23.691}, "sites": [["Rb", "3a", 0, 0, 0], ["Tb", "3b", 0, 0, 0.5], ["Se", "6c", 0, 0, 0.2327]], "relaxed_in": "r²SCAN+rVV10", "starting_structure": "a measured one from the Crystallography Open Database"}, "notes_on_the_results": {"notes": ["Band gap in LAK, by VASP, on the structure that r²SCAN+rVV10 gave: 2.45 eV, indirect, from Γ to the zone-boundary point k = (0, 0.5, 1). The least direct gap is 3.16 eV, at the zone-boundary point k = (0, 0.5, 1). Here k is in the reciprocal axes of the conventional cell.", "Band gap in r²SCAN+rVV10 itself, by our DFT code in the ground state: 2.21 eV, indirect, from Γ to the zone-boundary point k = (0, 0.5, 1)."]}, "run_times": {"this_calculation": ["VASP, LAK ground state and band-edge search (4 atoms, 100 k-points): 46 s on 16 vCPUs (Intel Xeon)."]}}